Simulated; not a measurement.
{"formula": "Li2CaGeO4", "space_group": "I-42m", "property": "point defect", "of": {"defect": "Ni on Li's site"}, "method": {"name": "DD-RSH-CAM supercell at one k-point, with the atoms held where r²SCAN left them after a search in PBEsol, and corrected for its size", "program": "VASP 6.6.1, with our DFT code for the band gap and the permittivities, and pydefect 0.10.1 for the correction", "known_error": "Only four levels of V to Ni in semiconductors were checked, which were 0.5 eV from measured ones on average and up to 1.2."}, "notes": ["Charges from +3 to −3 were calculated, in a supercell of 64 atoms whose images lie 9.8 Å apart. There, at one mean-value k-point, away from Γ, VASP relaxed 35 defect structures with PBEsol, and then, with r²SCAN, the best at each charge that the defect held. A relaxation stops, often at its first step in the second functional, once it is predicted to gain under 4 meV more in the first or 8 meV in the second, and that gain is counted. One that runs out of steps may have up to 50 meV left. The size correction (after Kumagai and Oba) uses a static permittivity of 8.2 to 12.1 by axis.", "Where Ni has a partly filled d or f shell, its levels are less sure, since its structures and spins come from semilocal functionals, and a hybrid too can misplace such a shell.", "Only the nearest neighbours are listed, so longer bonds may be left out.", "The remaining notes are on the crystal's structure and ground state.", "The gap in r²SCAN is typically 20 to 30% too narrow, by our tests."], "caution": "Some of these results are doubtful; see the notes after them.", "values": {"host_band_gap_eV": 8.19, "stable_charges": null, "transition_levels": [{"charges": "+3/+1", "above_valence_band_eV": 0.53, "below_conduction_band_eV": 7.66}, {"charges": "+1/0", "above_valence_band_eV": 6.22, "below_conduction_band_eV": 1.97}, {"charges": "0/-2", "above_valence_band_eV": null, "below_conduction_band_eV": null}]}, "structure": {"cell": {"a": 5.124, "c": 6.583}, "sites": [["Li", "4d", 0, 0.5, 0.25], ["Ca", "2a", 0, 0, 0], ["Ge", "2b", 0, 0, 0.5], ["O", "8i", 0.2019, 0.2019, 0.3508]], "relaxed_in": "r²SCAN", "starting_structure": "a measured one from the Crystallography Open Database"}, "ground_state": {"method": "r²SCAN", "program": "our DFT code", "energy_above_hull_meV_per_atom": 0, "magnetic_order": "none"}, "notes_on_the_results": {"notes": ["VASP then ran DD-RSH-CAM on seven of the defect's structures and on the perfect cell, with the atoms held. Those are the states that were stable in r²SCAN or might become so, with any other spin that lay lowest in PBEsol but that neither of the two could hold, and the hybrid hasn't tested any other charge. The valence-band top is the perfect cell's highest level, moved by r²SCAN's step from its k-point to the true top, and the gap of 8.2 eV is DD-RSH-CAM's by our DFT code. DD-RSH-CAM's share of exact exchange falls from 100% at short range to 32% at long range, which is the inverse of the crystal's electronic permittivity, and is half way between at 0.3 Å.", "The study in r²SCAN has these doubts. The closed shell at a charge of −1 came out unstable beside a stable open one, from whose structure it wasn't started. So a lower form or spin of it may have been missed, and its energy and levels aren't settled. The hybrid ran only on its structures, so a level beside a charge of −1 isn't settled here either.", "As the Fermi level rises through the gap, the defect's charge seems to go from +3 to +1, then 0, then −2. (+3/+1) lies 0.53 eV above the valence-band top and 7.66 eV below the conduction-band bottom. It takes more than one electron at once, but there the charge +2 lies 0.09 eV higher, so near that a negative U isn't shown. (+1/0) lies 6.22 eV above the valence-band top and 1.97 eV below the conduction-band bottom. (0/−2) isn't settled, and came out 7.28 eV above the valence-band top and 0.91 eV below the conduction-band bottom. It takes more than one electron at once (negative U), and there the charge −1 lies 1.53 eV higher.", "Counting from the valence-band top, the study from r²SCAN's energies, in HSE06's gap of 6.2 eV, has (+2/+1) at 0.88 eV; (+1/0) at 3.56 eV; (0/−2) at 5.48 eV; (−2/−3) at 6.00 eV. That puts (+2/+1) 5.30 eV, (+1/0) 2.61 eV, (0/−2) 0.70 eV and (−2/−3) 0.18 eV below HSE06's conduction-band bottom. Not all of that study's levels are settled.", "At a charge of +1, with two unpaired electrons and 93% of the atoms' spin on one Ni, it has 4 O at 1.94 Å, where Li had 4 O at 1.96 Å. At a charge of 0, with one unpaired electron and 95% of the atoms' spin on one Ni, it has 4 O at 2.01 Å, where Li had 4 O at 1.96 Å. At a charge of +3, with two unpaired electrons and 59% of the atoms' spin on one Ni, it has 4 O at 1.81 Å, where Li had 4 O at 1.96 Å. At a charge of −2, with one unpaired electron and 91% of the atoms' spin on one Ni, it has 3 O at 1.92 to 2.32 Å, where Li had 4 O at 1.96 Å (of which 1 O is now 2.46 Å away), and lies 0.5 Å off the site, and one O atom has moved 1.1 Å off its site.", "At a charge of +3, DD-RSH-CAM leaves a force of 4.2 eV/Å, net of any in the perfect cell, on an atom, so that state might gain up to some tenths of an eV by relaxing.", "In r²SCAN another spin lay about as low at a charge of +2. The hybrid may not have been run with that spin, so such a charge may be more stable than it seems here.", "In the study in r²SCAN, the last hole at a charge of +3 is bound hardly more deeply, if at all, than one that traps itself in the perfect crystal, which gains 0.67 eV with its self-interaction avoided. So it may belong or pass to the host, and that charge may not be stable. In our tests on nine oxides of Zn, Cd or main-group metals, DD-RSH-CAM's gap was always wider than the measured one, by 0.7 eV on average. So this gap may be too wide, and levels may lie nearer one edge or both than is given."]}, "run_times": {"this_property": ["Our DFT code, r²SCAN DFPT permittivity and Born charges with their ground state (8 atoms, 5×5×5 k-mesh, further k-points of its own for the field's response): 6 s on 4 vCPUs (AMD EPYC 9R45).", "Our DFT code, RPA@r²SCAN dielectric matrix at one q-point with its ground state (8 atoms, 2×2×2 k-mesh, 776 empty bands, 150 eV screening cutoff): 6 s on 4 vCPUs (AMD EPYC).", "Our DFT code, DD-RSH-CAM single point (8 atoms, 75 k-points): 8 s on 16 vCPUs (AMD EPYC).", "Our DFT code, DD-RSH-CAM's screened stand-in single point with band energies (8 atoms, 75 k-points, bands at 3 k-points): 21 s on 16 vCPUs (AMD EPYC).", "Our DFT code, r²SCAN single point (8 atoms, 5×5×5 k-mesh): 5 s on 4 vCPUs (AMD EPYC).", "Our DFT code, HSE06 single point with band energies (8 atoms, 75 k-points, bands at 3 k-points): 18 s on 16 vCPUs (AMD EPYC).", "Our DFT code, r²SCAN single point with band energies (8 atoms, 6×6×6 k-mesh, bands at 4 k-points): 7 s on 4 vCPUs (AMD EPYC).", "Our DFT code, r²SCAN DFPT Γ-point phonons, permittivity and Born charges with their ground state (8 atoms, 5×5×5 k-mesh, further k-points of its own for the field's response): 22 s on 4 vCPUs (AMD EPYC).", "pydefect, finite-size charge corrections, 46 runs: 2 to 4 s each on 4 vCPUs, summing to 1.9 min.", "Its runs, timed or not, include those on the perfect crystal, and the semilocal search for the defect's structures."]}}